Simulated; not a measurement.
{"formula": "La2Co5Zn5", "space_group": "Pmmm", "property": "relaxed structure and formation energy", "method": {"name": "r²SCAN", "program": "dft", "known_error": "On magnetic metals in our tests, it missed measured formation enthalpies by 0.08 eV per atom and volumes by 2% on average. Its competing phases and elements may have used any of our builds. Put on one zero, their energies agreed within 0.13 meV per atom in nine of ten, but about one magnetic run in fifty ended in another state."}, "notes": ["The hull is built from a list of measured and predicted phases of these elements, in the same method. Most of those were relaxed by a learned potential and then loosely by DFT, which in a few left the potential's cell as it was.", "In our tests the cohesive energies of 22 transition metals missed by 0.4 eV per atom on average, and a compound carries its elements' errors in proportion.", "The states at the Fermi level are averaged over about 0.1 eV.", "A label such as La1 counts that element's sites, in the structure's order.", "The formation energy is relative to double hcp La, ferromagnetic fcc Co (lower in r²SCAN than its usual form) and hcp Zn.", "Our list of phases has no other structure of this formula, so none was compared.", "r²SCAN puts the magnetic metals Cr, Fe and Co too low in energy beside many of their compounds, so one that has been made can seem unstable, most of all where that element is among its competing phases. In our tests, the formation energies of CoSb, Co₂P, Zr₂Co, HfCo₂, FeGe, FeSi and Cr₃Si lay about 0.1 to 0.2 eV per atom above measured ones, but those of Pt's alloys with Cr or Fe (CrPt₃, FePt, FePt₃ and Fe₃Pt) lay about as far below.", "r²SCAN can give a metal moments that are too large, or that the real one lacks, and can choose the wrong order."], "structure": {"cell": {"a": 4.17, "b": 5.072, "c": 9.136}, "sites": [["La", "1a", 0, 0, 0], ["La", "1g", 0, 0.5, 0.5], ["Co", "1d", 0.5, 0, 0.5], ["Co", "4v", 0.5, 0.2488, 0.2585], ["Zn", "1f", 0.5, 0.5, 0], ["Zn", "2q", 0, 0, 0.3285], ["Zn", "2r", 0, 0.5, 0.1775]], "relaxed_in": "r²SCAN", "before_relaxation": {"source": "a guess, made by putting other elements into a known structure and scaling its cell", "space_group": "Pmmm", "cell": {"a": 3.867, "b": 5.443, "c": 8.974}, "sites": [["La", "1a", 0, 0, 0], ["La", "1g", 0, 0.5, 0.5], ["Co", "1d", 0.5, 0, 0.5], ["Co", "4v", 0.5, 0.2477, 0.2415], ["Zn", "1f", 0.5, 0.5, 0], ["Zn", "2q", 0, 0, 0.3327], ["Zn", "2r", 0, 0.5, 0.1699]]}}, "values": {"formation_energy_eV_per_atom": -0.12, "energy_above_hull_meV_per_atom": 107, "cohesive_energy_eV_per_atom": 3.36, "band_gap_eV": 0.0, "states_at_fermi_level_per_eV_per_atom": 0.58, "unenhanced_sommerfeld_coefficient_mJ_per_K2_per_mol_of_atoms": 1.36, "density_g_per_cm3": 7.73, "volume_Å3_per_atom": 16.1, "magnetic_order": "antiferromagnetic", "kind_of_order_is_decided_in_this_method": true, "net_moment_μB_per_formula_unit": 0.0, "dimensions_of_bonding": 3, "is_polar": false, "nearest_neighbours_Å": {"Co–Co": 2.52, "Co–Zn": 2.52, "Zn–Zn": 2.64, "La–Zn": 2.95}, "neighbours": {"La1": "10 Zn (2 at 3.00, 4 at 3.01 and 4 at 3.28 Å) and 8 Co at 3.39 Å", "La2": "6 Zn (2 at 2.95 and 4 at 2.98 Å) and 12 Co (4 at 3.28 and 8 at 3.29 Å)", "Co1": "4 Co at 2.54 Å, 4 Zn at 2.61 Å and 4 La at 3.28 Å [icosahedron]", "Co2": "5 Zn (2 at 2.52, 2 at 2.55 and 1 at 2.68 Å), 3 Co (1 at 2.52, 1 at 2.54 and 1 at 2.55 Å) and 4 La (2 at 3.29 and 2 at 3.39 Å) [icosahedron]", "Zn1": "4 Zn at 2.64 Å, 4 Co at 2.68 Å and 4 La at 3.28 Å [distorted icosahedron]", "Zn2": "6 Co (4 at 2.52 and 2 at 2.61 Å), 3 Zn (2 at 2.89 and 1 at 3.13 Å) and 3 La (2 at 2.98 and 1 at 3.00 Å)", "Zn3": "4 Co at 2.55 Å, 5 Zn (2 at 2.64, 2 at 2.89 and 1 at 3.24 Å) and 3 La (1 at 2.95 and 2 at 3.01 Å)"}, "lowest_mixture_of_other_formulas": [{"formula": "Co", "share_of_atoms": 0.417}, {"formula": "LaZn2", "space_group": "Imma", "share_of_atoms": 0.375, "formation_energy_eV_per_atom": -0.4, "structure_is_from": "the Materials Project"}, {"formula": "LaZn4", "space_group": "Cmcm", "share_of_atoms": 0.208, "formation_energy_eV_per_atom": -0.372, "structure_is_from": "the Materials Project"}], "energy_above_that_mixture_meV_per_atom": 107}, "notes_on_the_results": {"notes": ["DFT reaches this structure both by itself and after a learned potential has taken the relaxation's first steps. No distortion of lower symmetry was looked for, except any that an order of spins or orbitals brings, so the crystal may be unstable against one."]}, "run_times": {"relaxation_and_ground_state": ["The learned potential PET-OMat, first guess at the structure, which DFT may not use (12 atoms): 9 s on 4 vCPUs (AMD EPYC).", "r²SCAN single point, 17 runs (12 atoms): from 11 s (168 k-points, light settings) to 51 s (168 k-points, spin-polarised, light settings) on 4 vCPUs (AMD EPYC), summing to 7.5 min.", "r²SCAN single point, 23 runs (spin-polarised): from 10 s (24 atoms, 105 k-points, light settings) to 31 s (24 atoms, 224 k-points) on 16 vCPUs (AMD EPYC), summing to 6.1 min.", "r²SCAN relaxation, 5 runs (spin-polarised): from 12 s (12 atoms, 80 k-points, 3 steps) to 32 s (24 atoms, 108 k-points, 5 steps) on 16 vCPUs (AMD EPYC), summing to 1.9 min.", "r²SCAN single point with band energies (24 atoms, 224 k-points, bands at 135 k-points, spin-polarised): 86 s on 16 vCPUs (AMD EPYC).", "Together these used 3.0 vCPU-hours."]}}